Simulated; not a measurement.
{"formula": "BiMnSe2", "space_group": "R-3m", "property": "plasma frequency and Fermi velocity", "method": {"name": "r²SCAN+rVV10", "program": "The DFT code and BoltzTraP2 26.3.1", "known_error": "In our tests on 28 metals, its plasma frequencies missed the measured ones by 13% in the median and were mostly too high, most of all in the magnets Fe and FeSn, at 1.7 and 2.6 times the measured."}, "notes": ["BoltzTraP2 interpolated the bands from 256 irreducible k-points. The sums over the Fermi surface are at 300 K, without spin–orbit coupling. The plasma frequency is Drude's, unscreened. All electrons are taken to have one mean free path λ, which isn't calculated. Correlations that make electrons heavier are left out.", "These are the figures of the magnetic order that is given, and can change much with that order.", "The remaining notes are on the crystal's structure and ground state.", "Without a U, r²SCAN+rVV10 can turn an insulating sulfide or selenide with moments into a metal, as r²SCAN did GaV₄S₈ in our tests, though most such metals had no gap in HSE06 either.", "r²SCAN+rVV10 can give a metal moments that are too large, or that the real one lacks, and can choose the wrong order."], "caution": "The crystal's structure or ground state is in some doubt; see the notes after the results.", "structure": {"cell": {"a": 3.64, "c": 25.953}, "sites": [["Bi", "3a", 0, 0, 0], ["Mn", "3b", 0, 0, 0.5], ["Se", "6c", 0, 0, 0.1116]], "relaxed_in": "r²SCAN+rVV10", "starting_structure": "a calculated one from the Alexandria database"}, "values": {"plasma_frequency_eV": 4.89, "rms_fermi_velocity_1e5_m_per_s": 7.38, "resistivity_times_mean_free_path_1e-16_ohm_m2": 16.9, "lowest_plasma_frequency_eV": 3.43, "highest_plasma_frequency_eV": 5.47, "resistivity_times_mean_free_path_along_best_axis_1e-16_ohm_m2": 14.3, "resistivity_times_mean_free_path_along_worst_axis_1e-16_ohm_m2": 26.3, "spin_polarisation_of_current_percent": 14}, "ground_state": {"method": "r²SCAN+rVV10", "program": "dft", "energy_above_hull_meV_per_atom": 123, "magnetic_order": "ferromagnetic"}, "notes_on_the_results": {"notes": ["The plasma frequency is 5.47 eV in the ab plane and 3.43 along c, with a root mean square of 4.89.", "The resistivity times λ is 14.3 × 10⁻¹⁶ Ω m² in the ab plane and 26.3 along c, with a harmonic mean of 16.9.", "The mean plasma frequency is 3.69 eV for the majority spin and 3.21 eV for the minority spin, which add in squares. In these sums the two spins have 0.35 and 0.07 states per eV and atom, with root-mean-square velocities of 6.07 and 12.2 × 10⁵ m/s. With one relaxation time, the current's spin polarisation is 14%, in favour of the majority spin.", "The remaining notes are on the crystal's structure and ground state.", "The Mn ions lie on a symmetry axis and, by a rough count from the net moment, may have their d level partly filled, and no run started from a Jahn–Teller distortion that alternates from ion to ion. So r²SCAN+rVV10 could have missed a gap that needs such a distortion, or an order of the orbitals or charges."]}, "run_times": {"this_property": ["r²SCAN+rVV10 single point with band energies, 3 runs (4 atoms, 3,136 k-points, spin-polarised): from 18 s (bands at 256 k-points) to 30 s (bands at 320 k-points) on 16 vCPUs (AMD EPYC), summing to 68 s.", "BoltzTraP2, band interpolation and Boltzmann transport, 2 runs (4 atoms): 28 s (10 bands, 88 irreducible k-points) and 30 s (8 bands, 256 irreducible k-points) on 4 vCPUs (AMD EPYC).", "Together these used 22 vCPU-minutes."]}}